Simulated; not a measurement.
{"formula": "CoNiZn4", "space_group": "Cmmm", "property": "altermagnetism and spin splitting", "method": {"name": "r²SCAN", "program": "dft", "known_error": "Its classing of a given order agreed with a second analysis for all 137 antiferromagnets in our tests, so it is as sure as the calculated order and structure."}, "notes": ["The remaining notes are on the crystal's structure and ground state.", "r²SCAN puts the magnetic metals Cr, Fe and Co too low in energy beside many of their compounds, so one that has been made can seem unstable, most of all where that element is among its competing phases."], "caution": "The crystal's structure or ground state is in some doubt; see the notes after the results.", "values": {"is_altermagnet": false, "largest_spin_moment_within_a_sphere_μB": 0.89}, "structure": {"cell": {"a": 5.177, "b": 8.217, "c": 4.113}, "sites": [["Co", "2a", 0, 0, 0], ["Ni", "2b", 0.5, 0, 0], ["Zn", "4e", 0.25, 0.25, 0], ["Zn", "4h", 0.2484, 0, 0.5]], "relaxed_in": "r²SCAN", "starting_structure": "a calculated one from the Alexandria database"}, "ground_state": {"method": "r²SCAN", "program": "dft", "energy_above_hull_meV_per_atom": 101, "magnetic_order": "antiferromagnetic", "kind_of_order_is_decided_in_this_method": false}, "notes_on_the_results": {"notes": ["In the calculated order, spins are opposed in all of the Co–Co pairs at 4.11 Å and in half at 4.86 Å. The real crystal's pattern can be another.", "It isn't an altermagnet, since a translation takes one spin's atoms to the other's, which makes the two spins' bands the same at every k-point. None of the orders that were searched is one.", "The remaining notes are on the crystal's structure and ground state.", "The magnetic order is undecided, since the lowest states are too close to rank with confidence. Only some starts reach its moments, and DFT often gives such a metal moments that the real one lacks, so this one's may not be real."]}}